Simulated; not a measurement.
{"formula": "Ca2NiPd3As4", "space_group": "P-4m2", "property": "optical response and colour of a metal", "method": {"name": "r²SCAN", "program": "dft", "known_error": "In our tests on 21 metals, its reflectance near 633 nm missed the measured one by 4 percentage points in the median, but by 19 to 28 in copper, TiN and AuAl₂, and in an earlier test by 38 in VN."}, "notes": ["The spectrum is that of independent particles, without local fields or spin–orbit coupling. The free electrons' damping isn't calculated, but taken as 0.1 eV. The transitions between bands are smeared by 0.1 eV, and their lifetimes, which would smooth peaks and dips, are left out.", "A reflectance is a flat surface's at normal incidence, and the colour is that of its mirror reflection in daylight. They and ε are means over polarisations. The film is free-standing and has that mean ε, and the sunlight is AM1.5G. The sphere is far smaller than the wavelength, and a value for a range is a mean over photon energy. The dip is the lowest clear local minimum from 390 to 750 nm, and its place is only rough.", "The lowest plasmon is taken as the first energy at which ε₁ rises through zero with an ε₂ under 2, or under 5 if that zero is sharp. The strongest peak of energy loss can lie far higher. Over 8 eV ε₁ often grazes zero, so the plasmon can be many eV wide, and another zero could have counted. Its energy hasn't been tested against measurement."], "structure": {"cell": {"a": 4.263, "c": 10.185}, "sites": [["Ca", "2g", 0, 0.5, 0.2431], ["Ni", "1a", 0, 0, 0], ["Pd", "1b", 0.5, 0.5, 0], ["Pd", "2g", 0, 0.5, 0.6342], ["As", "1c", 0.5, 0.5, 0.5], ["As", "1d", 0, 0, 0.5], ["As", "2g", 0, 0.5, 0.8745]], "relaxed_in": "r²SCAN", "starting_structure": "a calculated one from the Alexandria database"}, "values": {"unscreened_plasma_energy_of_free_electrons_eV": 4.05, "least_unscreened_plasma_energy_over_polarisations_eV": 3.28, "polarisation_of_plasmon_and_onset": "across c", "lowest_plasmon_eV": 15.13, "interband_onset_eV": null, "reflectance_percent": {"450 nm": 31, "550 nm": 47, "633 nm": 62, "650 nm": 64}, "permittivity_at_633_nm": {"ε1": -7.1, "ε2": 8.5}, "dip_in_reflectance": {"wavelength_nm": 440, "reflectance_percent": 30}, "interband_ε2": {"0.5 eV": 97, "0.75 eV": 45, "1 eV": 32, "1.25 eV": 30, "1.5 eV": 15, "2 eV": 7.8, "3 eV": 7.2, "5 eV": 7.3}, "plasmonic_quality_−ε1/ε2_at_633_nm": 0.83, "colour_CIELAB": {"L*": 75, "a*": 5, "b*": 19, "C*": 20}, "sunlight_absorbed_by_an_opaque_piece_percent": 40, "daylight_through_a_10_nm_film_percent": 48, "width_of_hyperbolic_range_eV": 0.0, "absorption_of_a_small_sphere_in_water_um2_per_um3": {"400 to 700 nm": 29, "700 to 1350 nm": 5.6}, "mean_interband_ε2_from_800_to_2500_nm": 39}, "ground_state": {"method": "r²SCAN", "program": "dft", "energy_above_hull_meV_per_atom": 66, "magnetic_order": "none"}, "notes_on_the_results": {"notes": ["The free electrons' plasma energy is 4.05 eV (4.4 across c and 3.3 along c). The plasmon is given for light polarised across c, where the crystal conducts best. That polarisation's ε₁ first rises through zero at 2.54 eV, but with an ε₂ of 6.9 that is too damped to count as a plasmon. The lowest zero that is sharp, or has little loss, is the plasmon at 15.13 eV.", "Up to 8 eV, the mean ε₂ of the transitions between bands has a local peak of 7.8 at 5.4 eV. For light polarised across c, the ε₂ of the transitions between bands is already over 1 at 0.3 eV, the lowest energy that is looked at, so no onset is given. A clear window, in which it stays under 1 just above the plasmon, is looked for only where the plasmon lies under 5 eV.", "At 633 nm, depending on the polarisation, it reflects 65% across c and 56% along c, a contrast of 9 points.", "Between 0.5 and 5 eV, a small sphere of it in water absorbs with its most prominent peak at 2.52 eV, where its cross-section for each volume is 36 μm² per μm³ and ε is −2.0 + 5.5i for the polarisation that absorbs most. By 5 eV that cross-section has risen further, to 45. The sphere's plasmon needs ε₁ near −3.5 and a small ε₂.", "From 6.77 eV to 7.64 eV, ε₁ is negative for one polarisation and positive for another, and that is the widest of several such stretches. But to count as hyperbolic it has to be larger in size than ε₂ in both, and no such range is 0.05 eV wide. Within that stretch it comes nearest at 7.20 eV, where ε is −0.63 + 5.7i across c and 1.4 + 4.7i along c."]}, "run_times": {"this_property": ["r²SCAN single point with independent-particle optics (10 atoms, 294 k-points, 147-point k-mesh for the optics, 163 bands, k·p interpolation between the k-points): 90 s on 4 vCPUs (AMD EPYC)."]}}